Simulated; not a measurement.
{"material": "I4/mmm Pt₂Si(101) on Pbcn Mo₂C(101)", "family": "joints between two conductors", "design": {"substrate": "Mo2C", "film": "Pt2Si", "fit": 1}, "method": "One abrupt interface between two stoichiometric slabs in vacuum, at 0 K, with the film strained to the substrate. Indices are on the axes of each space group's standard setting. Each crystal was relaxed beforehand in r²SCAN+rVV10 in VASP. The learned potential PET-MAD ranked its faces and endings, and with D3 chose the arrangement, and but for magnetic metals and some other magnets set the film's thinning and inner displacements and each slab's far face, which DFT holds as they are. r²SCAN+rVV10 in our DFT code (PAW, 480 eV, dipole correction) relaxed up to 6 Å on each side of the interface, and the same atoms of each slab alone, for up to three pairs of endings. The values are those of the pair with the highest work of separation less the cost of its two cuts, which is the potential's less what the bare slabs gain in DFT.", "check_against_measurements": {"summary": "The works were compared with published values for 30 pairs. The 6 pairs of solid elements, whose values rest on estimated surface energies, were 0.27 J/m² off (root mean square), but the 24 of a metal on a carbide, nitride or boride, mostly measured as liquid drops and then raised by 28% (the median by which the solid metals' calculated surface energies exceed their liquids' measured surface tensions), were 1.3 J/m² too high on average, and their differences hardly beat predicting none (1.15 against 1.26 J/m²). The work functions of 41 faces, nearly all of elements, were 0.31 eV off, and 0.11 eV too low on average. Works between other compounds, and the distance, are unchecked. About a fifth of the library was added after this comparison: most of its magnets, ordered alloys and semimetals, every crystal of over 24 atoms, and those with Pr, Nd or a noble gas.", "properties": {"work of separation": {"bar": "missed, with an error in a change of 1.18 J/m², against a bar of 0.45 and 1.44 for predicting no change", "least_change_taken_as_resolved": "1.45 J/m²"}, "contact potential": {"bar": "missed, with an error in a change of 0.41 eV, against a bar of 0.30 and 0.82 for predicting no change", "least_change_taken_as_resolved": "0.45 eV"}}}, "warnings": ["Nothing tests how far the two crystals would react in time, or whether this interface could be grown. Other faces, endings or oxygen contents can give very different values."], "substrate": {"formula": "Mo2C", "space_group": "Pbcn", "lattice_lengths_A": [4.721, 6.046, 5.207], "face": "(101)", "cells_in_the_ending": 1, "outer_planes_before_relaxing": "Mo₂C₂, Mo₂ at 0.6 Å, Mo₂C₂ at 1.9 Å, Mo₂ at 2.3 Å", "on_the_relaxed_bare_face": "each element's outermost atom lies at a depth of 0.0 Å for C and 0.2 Å for Mo", "bare_work_function_eV": 4.36}, "film": {"formula": "Pt2Si", "space_group": "I4/mmm", "lattice_lengths_A": [3.938, 3.938, 5.954], "face": "(101)", "cells_in_the_ending": 1, "outer_planes_before_relaxing": "Pt, Si at 0.8 Å, Pt at 1.6 Å", "on_the_relaxed_bare_face": "each element's outermost atom lies at a depth of 0.0 Å for Pt and 0.5 Å for Si", "note": "The lattice lengths are the unstrained crystal's, and the bare levels the strained film's.", "bare_work_function_eV": 5.04}, "fit": "6 cells of Pt₂Si(101) on 2 of Mo₂C(101), with [10-1] along [10-1], in 85.0 Å² and 156 atoms; the film is strained by +2.4% and −1.5% in the plane and −0.4% along its normal", "values": {"work_of_separation_J_per_m2": 3.26, "shortest_distance_across_A": 2.03, "contact_potential_eV": 0.68}, "standard_errors": {"work_of_separation_J_per_m2": 0.03, "contact_potential_eV": 0.16, "shortest_distance_across_A": 0.12}, "definitions": {"work_of_separation_J_per_m2": "The energy to part the interface into two relaxed slabs, with the film still strained.", "shortest_distance_across_A": "The shortest distance between an atom of the substrate and one of the film.", "contact_potential_eV": "The film's work function less the substrate's, on the bare faces that join.", "standard_errors": "Rough allowances for tied endings, a field in a slab, charge in r²SCAN's bands or a semimetal's gap on the k-mesh. They aren't statistical, and leave out the method's own error."}, "search": ["the learned potential PET-MAD, with D3's dispersion, relaxed 48 placings of 3 pairs of endings, and has a work of separation of 3.47 J/m² for this one", "Mo₂C ends, before relaxing and in one cell of its face, in Mo₂C₂, Mo₂ at 0.6 Å, Mo₂C₂ at 1.9 Å, Mo₂ at 2.3 Å", "Pt₂Si ends, before relaxing and in one cell of its face, in Pt, Si at 0.8 Å, Pt at 1.6 Å"], "other_endings": ["in the same DFT with Mo₂C ending in Mo, Mo₂C₂ at 1.3 Å, Mo₂ at 1.7 Å, Mo₂C₂ at 3.1 Å (the cut goes through a plane of Mo₂C₂, and leaves it partly filled, with Mo), which ranks 0.04 J/m² behind: contact potential +0.99 eV and work of separation 3.33 J/m², with a bare work function of 4.05 eV for Mo₂C and Pt–C nearest across (its joined cell's furthest atom, of Pt, moved 0.93 Å)", "in the same DFT with Mo₂C ending in MoC₂, Mo₂ at 0.5 Å, Mo₂C₂ at 1.9 Å, Mo₂ at 2.3 Å (the cut goes through a plane of Mo₂C₂, and leaves it partly filled, with MoC₂), which ranks 0.42 J/m² behind: contact potential +0.58 eV and work of separation 2.94 J/m², with a bare work function of 4.46 eV for Mo₂C and Pt–C nearest across (its joined cell's furthest atom, of Si, moved 0.62 Å)", "another pair of endings ties with the first, in this ranking or in the potential's alone, so its values could have come first"], "bonding": "shortest distance across 2.03 Å (Pt–C, the film's atom first); contacts within 1.17 times their covalent radii and 0.7 Å of both atoms' shortest: Pt–C 4.7 per nm² at 2.03–2.24 Å, Pt–Mo 16.5 per nm² at 2.62–3.20 Å, Si–Mo 7.1 per nm² at 2.65–3.03 Å", "structure": {"cell_A": [[0.0, 7.029, 0.0], [-12.092, 0.0, 0.0], [0.0, 0.0, 38.4]], "symbols": "Mo Mo C C Mo Mo Mo Mo C C Mo Mo Mo Mo C C Mo Mo Mo Mo C C Mo Mo Mo Mo C C Mo Mo Mo Mo C C Mo Mo Mo Mo C C Mo Mo Mo Mo C C Mo Mo Mo Mo C C Mo Mo Mo Mo C C Mo Mo Mo Mo C C Mo Mo Mo Mo C C Mo Mo Mo Mo C C Mo Mo Mo Mo C C Mo Mo Pt Si Pt Pt Si Pt Pt Si Pt Pt Si Pt Pt Si Pt Pt Si Pt Pt Si Pt Pt Si Pt Pt Si Pt Pt Si Pt Pt Si Pt Pt Si Pt Pt Si Pt Pt Si Pt Pt Si Pt Pt Si Pt Pt Si Pt Pt Si Pt Pt Si Pt Pt Si Pt Pt Si Pt Pt Si Pt Pt Si Pt Pt Si Pt", "substrate_atoms": 84, "positions_from_the_learned_potential_A": [[-3.77, 2.81, 7.51], [-0.68, 3.0, 7.58], [-2.17, 1.52, 7.36], [-0.71, 5.01, 7.64], [-0.86, 0.01, 8.03], [-3.64, 0.2, 8.15], [-2.31, 4.96, 9.05], [-5.32, 4.92, 9.17], [-3.78, 3.47, 9.38], [-5.32, 6.98, 9.38], [-5.35, 2.04, 9.62], [-2.25, 1.98, 9.66], [-3.77, 6.82, 10.84], [-0.76, 6.83, 10.88], [-2.28, 5.37, 11.11], [-0.75, 1.88, 11.15], [-0.73, 3.96, 11.4], [-3.76, 3.92, 11.43], [-2.29, 1.74, 12.58], [-5.31, 1.71, 12.62], [-3.76, 0.28, 12.88], [-5.31, 3.79, 12.88], [-5.31, 5.87, 13.14], [-2.29, 5.84, 13.17], [-3.78, 3.66, 14.37], [-0.74, 3.63, 14.36], [-2.29, 2.22, 14.66], [-0.76, 5.71, 14.62], [-0.78, 0.76, 14.87], [-3.77, 0.74, 14.94], [-2.32, 5.64, 16.07], [-5.33, 5.58, 16.14], [-3.78, 4.13, 16.42], [-5.28, 0.63, 16.45], [-5.34, 2.72, 16.65], [-2.28, 2.64, 16.75], [-3.69, 0.49, 17.81], [-0.76, 0.55, 17.74], [-2.2, 6.07, 18.18], [-0.56, 2.53, 18.06], [-0.71, 4.53, 18.17], [-3.85, 4.81, 18.35], [-9.82, 2.81, 7.51], [-6.72, 3.0, 7.58], [-8.22, 1.52, 7.36], [-6.76, 5.01, 7.64], [-6.91, 0.01, 8.03], [-9.69, 0.2, 8.15], [-8.36, 4.96, 9.05], [-11.37, 4.92, 9.17], [-9.82, 3.47, 9.38], [-11.37, 6.98, 9.38], [-11.4, 2.04, 9.62], [-8.3, 1.98, 9.66], [-9.81, 6.82, 10.84], [-6.81, 6.83, 10.88], [-8.33, 5.37, 11.11], [-6.8, 1.88, 11.15], [-6.77, 3.96, 11.4], [-9.81, 3.92, 11.43], [-8.33, 1.74, 12.58], [-11.36, 1.71, 12.62], [-9.81, 0.28, 12.88], [-11.35, 3.79, 12.88], [-11.36, 5.87, 13.14], [-8.33, 5.84, 13.17], [-9.78, 3.67, 14.27], [-6.74, 3.63, 14.4], [-8.3, 2.19, 14.59], [-6.79, 5.72, 14.62], [-6.77, 0.76, 14.92], [-9.78, 0.72, 14.91], [-8.32, 5.63, 16.08], [-11.37, 5.55, 16.09], [-9.81, 4.13, 16.27], [-11.33, 0.59, 16.35], [-11.36, 2.67, 16.46], [-8.38, 2.63, 16.61], [-9.73, 0.43, 17.67], [-6.92, 0.45, 17.76], [-8.36, 5.95, 18.25], [-6.81, 2.58, 18.04], [-6.74, 4.61, 18.42], [-9.93, 4.55, 18.27], [-7.35, 5.34, 31.04], [-9.37, 4.17, 30.58], [-9.37, 6.52, 29.62], [-9.37, 4.17, 28.04], [-9.37, 6.49, 27.22], [-7.35, 5.32, 26.42], [-9.37, 6.36, 24.78], [-7.33, 5.21, 23.95], [-9.34, 4.02, 23.19], [-7.25, 5.18, 21.52], [-5.34, 3.99, 20.52], [-9.33, 6.39, 20.2], [-9.37, 1.83, 31.04], [-11.38, 0.65, 30.58], [-11.38, 3.0, 29.62], [-11.38, 0.65, 28.04], [-11.38, 2.98, 27.22], [-9.37, 1.8, 26.42], [-11.38, 2.85, 24.78], [-9.38, 1.67, 24.0], [-11.41, 0.46, 23.2], [-9.5, 1.67, 21.65], [-7.3, 0.68, 20.73], [-11.43, 2.71, 19.83], [-11.38, 5.34, 31.04], [-1.3, 4.17, 30.58], [-1.3, 6.52, 29.62], [-1.3, 4.17, 28.04], [-1.3, 6.49, 27.22], [-11.38, 5.32, 26.42], [-1.3, 6.36, 24.78], [-11.39, 5.18, 23.97], [-1.32, 3.98, 23.16], [-11.38, 5.08, 21.57], [-9.27, 3.99, 20.77], [-1.33, 6.32, 20.15], [-1.31, 1.83, 31.04], [-3.32, 0.65, 30.58], [-3.32, 3.0, 29.62], [-3.32, 0.65, 28.04], [-3.32, 2.98, 27.22], [-1.3, 1.8, 26.42], [-3.32, 2.85, 24.78], [-1.3, 1.66, 23.99], [-3.32, 0.47, 23.19], [-1.32, 1.62, 21.59], [-11.41, 0.42, 20.64], [-3.25, 2.71, 19.77], [-3.32, 5.34, 31.04], [-5.33, 4.17, 30.58], [-5.34, 6.52, 29.62], [-5.33, 4.17, 28.04], [-5.33, 6.49, 27.22], [-3.32, 5.32, 26.42], [-5.33, 6.36, 24.78], [-3.33, 5.18, 23.96], [-5.34, 4.0, 23.16], [-3.4, 5.11, 21.51], [-1.32, 3.9, 20.71], [-5.37, 6.54, 19.93], [-5.34, 1.83, 31.04], [-7.35, 0.65, 30.58], [-7.35, 3.0, 29.62], [-7.35, 0.65, 28.04], [-7.35, 2.98, 27.22], [-5.33, 1.8, 26.42], [-7.35, 2.85, 24.78], [-5.33, 1.68, 23.97], [-7.34, 0.53, 23.17], [-5.31, 1.77, 21.55], [-3.36, 0.5, 20.73], [-8.37, 2.33, 19.32]], "relaxed_positions_A": [[-3.77, 2.81, 7.51], [-0.68, 3.0, 7.58], [-2.17, 1.52, 7.36], [-0.71, 5.01, 7.64], [-0.86, 0.01, 8.03], [-3.64, 0.2, 8.15], [-2.31, 4.96, 9.05], [-5.32, 4.92, 9.17], [-3.78, 3.47, 9.38], [-5.32, 6.98, 9.38], [-5.35, 2.04, 9.62], [-2.25, 1.98, 9.66], [-3.77, 6.82, 10.84], [-0.76, 6.83, 10.88], [-2.28, 5.37, 11.11], [-0.75, 1.88, 11.15], [-0.73, 3.96, 11.4], [-3.76, 3.92, 11.43], [-2.29, 1.74, 12.58], [-5.31, 1.71, 12.62], [-3.76, 0.28, 12.88], [-5.31, 3.79, 12.88], [-5.31, 5.87, 13.14], [-2.29, 5.84, 13.17], [-3.75, 3.68, 14.34], [-0.75, 3.62, 14.33], [-2.29, 2.21, 14.68], [-0.76, 5.71, 14.63], [-0.74, 0.77, 14.88], [-3.78, 0.75, 14.93], [-2.33, 5.64, 16.08], [-5.33, 5.59, 16.1], [-3.79, 4.16, 16.4], [-5.31, 0.65, 16.43], [-5.36, 2.75, 16.62], [-2.36, 2.63, 16.76], [-3.72, 0.51, 17.76], [-0.74, 0.54, 17.8], [-2.25, 6.08, 18.19], [-0.68, 2.52, 18.06], [-0.76, 4.53, 18.17], [-3.85, 4.77, 18.36], [-9.82, 2.81, 7.51], [-6.72, 3.0, 7.58], [-8.22, 1.52, 7.36], [-6.76, 5.01, 7.64], [-6.91, 0.01, 8.03], [-9.69, 0.2, 8.15], [-8.36, 4.96, 9.05], [-11.37, 4.92, 9.17], [-9.82, 3.47, 9.38], [-11.37, 6.98, 9.38], [-11.4, 2.04, 9.62], [-8.3, 1.98, 9.66], [-9.81, 6.82, 10.84], [-6.81, 6.83, 10.88], [-8.33, 5.37, 11.11], [-6.8, 1.88, 11.15], [-6.77, 3.96, 11.4], [-9.81, 3.92, 11.43], [-8.33, 1.74, 12.58], [-11.36, 1.71, 12.62], [-9.81, 0.28, 12.88], [-11.35, 3.79, 12.88], [-11.36, 5.87, 13.14], [-8.33, 5.84, 13.17], [-9.78, 3.67, 14.29], [-6.78, 3.63, 14.34], [-8.33, 2.19, 14.62], [-6.79, 5.73, 14.61], [-6.77, 0.78, 14.9], [-9.81, 0.73, 14.93], [-8.31, 5.64, 16.07], [-11.39, 5.56, 16.1], [-9.8, 4.18, 16.28], [-11.35, 0.61, 16.39], [-11.34, 2.7, 16.58], [-8.37, 2.68, 16.65], [-9.78, 0.48, 17.75], [-6.9, 0.49, 17.77], [-8.35, 6.04, 18.24], [-6.76, 2.62, 18.08], [-6.75, 4.64, 18.39], [-9.87, 4.59, 18.29], [-7.33, 5.28, 31.04], [-9.35, 4.1, 30.59], [-9.35, 6.45, 29.63], [-9.35, 4.1, 28.05], [-9.35, 6.43, 27.23], [-7.33, 5.25, 26.43], [-9.35, 6.3, 24.78], [-7.32, 5.14, 23.94], [-9.33, 3.97, 23.21], [-7.19, 5.15, 21.49], [-5.34, 3.93, 20.51], [-9.3, 6.34, 20.25], [-9.35, 1.76, 31.04], [-11.36, 0.59, 30.59], [-11.36, 2.94, 29.63], [-11.36, 0.59, 28.05], [-11.36, 2.91, 27.23], [-9.35, 1.74, 26.43], [-11.36, 2.78, 24.78], [-9.36, 1.6, 24.0], [-11.39, 0.4, 23.17], [-9.5, 1.62, 21.64], [-7.29, 0.68, 20.72], [-11.36, 2.56, 19.62], [-11.36, 5.28, 31.04], [-1.29, 4.1, 30.59], [-1.29, 6.45, 29.63], [-1.29, 4.1, 28.05], [-1.29, 6.43, 27.23], [-11.36, 5.25, 26.43], [-1.29, 6.3, 24.78], [-11.37, 5.12, 23.96], [-1.31, 3.94, 23.16], [-11.37, 4.98, 21.53], [-9.26, 3.95, 20.82], [-1.34, 6.27, 20.18], [-1.29, 1.76, 31.04], [-3.3, 0.59, 30.59], [-3.3, 2.94, 29.63], [-3.3, 0.59, 28.05], [-3.3, 2.91, 27.23], [-1.29, 1.74, 26.43], [-3.3, 2.78, 24.78], [-1.28, 1.6, 23.99], [-3.29, 0.42, 23.2], [-1.26, 1.58, 21.58], [-11.39, 0.35, 20.59], [-3.23, 2.68, 19.82], [-3.3, 5.28, 31.04], [-5.32, 4.1, 30.59], [-5.32, 6.45, 29.63], [-5.32, 4.1, 28.05], [-5.32, 6.43, 27.23], [-3.3, 5.25, 26.43], [-5.32, 6.3, 24.78], [-3.31, 5.11, 23.97], [-5.32, 3.96, 23.18], [-3.41, 5.08, 21.51], [-1.3, 3.84, 20.71], [-5.33, 6.55, 19.9], [-5.32, 1.76, 31.04], [-7.33, 0.59, 30.59], [-7.33, 2.94, 29.63], [-7.33, 0.59, 28.05], [-7.33, 2.91, 27.23], [-5.32, 1.74, 26.43], [-7.33, 2.78, 24.78], [-5.32, 1.62, 23.98], [-7.33, 0.47, 23.16], [-5.29, 1.74, 21.55], [-3.34, 0.48, 20.77], [-8.34, 2.36, 19.33]], "largest_force_eV_per_A": 0.046}, "run_times": ["structure search with the learned potential PET-MAD and D3 (156 atoms): 406 s on 16 vCPUs (AMD EPYC).", "r²SCAN+rVV10 relaxation of a slab in our DFT code, 7 runs (72 to 156 atoms): 77 to 721 s each on 16 vCPUs (AMD EPYC, Intel Xeon).", "r²SCAN+rVV10 single point of a slab in our DFT code, 3 runs (156 atoms): 231 to 437 s each on 60 vCPUs (AMD EPYC, Intel Xeon).", "r²SCAN+rVV10 single point of a slab in our DFT code, 4 runs (72 to 84 atoms): 92 to 139 s each on 16 vCPUs (AMD EPYC, Intel Xeon)."]}